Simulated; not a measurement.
{"formula": "Y10Sn3Te3", "space_group": "P-62m", "property": "Bader charges", "method": {"name": "r²SCAN, with Bader's analysis of the density", "program": "our DFT code", "known_error": "In our tests on over 100 crystals, our DFT code's and VASP's mean charges of an element differed by 0.01 e in the median, and by about 0.3 e at most, in perchlorates, where our DFT code's match a calculation with all the electrons."}, "notes": ["Sites are numbered by element in the order of the structure's list, and are given only where an element's atoms differ by 0.05 e or more.", "A Bader charge is not an oxidation state: in a salt it's usually smaller, and in an alloy it also counts how the atoms share the space.", "Our own script averages the atoms' charges, and gives any maximum of the density on a bond between two like atoms of a non-metal or metalloid to those atoms.", "Electrons between the atoms, as in an electride, count as an atom's unless the density has a maximum there.", "The values leave out spin–orbit coupling."], "caution": "The crystal's structure or ground state is in some doubt; see the notes after the results.", "structure": {"cell": {"a": 9.021, "c": 6.341}, "sites": [["Y", "3f", 0.2471, 0, 0], ["Y", "3g", 0.7514, 0, 0.5], ["Y", "4h", "1/3", "2/3", 0.2489], ["Sn", "3f", 0.6118, 0, 0], ["Te", "3g", 0.3858, 0, 0.5]], "relaxed_in": "r²SCAN", "starting_structure": "a calculated one from the Alexandria database"}, "values": {"mean_charges_e": {"Y": 1.25, "Sn": -2.33, "Te": -1.83}, "charges_of_unlike_sites_e": {"Y1": 1.34, "Y2": 1.16, "Y3": 1.24}, "mean_basin_volumes_Å3": {"Y": 20.6, "Sn": 41.5, "Te": 38.8}}, "ground_state": {"method": "r²SCAN", "program": "our DFT code", "energy_above_hull_meV_per_atom": 36, "magnetic_order": "ferromagnetic"}, "notes_on_the_results": {"notes": ["The remaining notes are on the crystal's structure and ground state.", "DFT often gives a metal weak moments that the real one lacks, so this one's may not be real."]}, "run_times": {"this_property": ["Our DFT code, r²SCAN single point with Bader charges (16 atoms, 288 k-points, spin-polarised): 1.9 min on 16 vCPUs (AMD EPYC)."]}}